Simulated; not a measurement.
{"series": "Responses to fields and strains: Hf0.5Zr0.5O2 with n Ge on cation sites, in a cell of 32 formula units, as a (111) film at 0% strain", "what_changes": "the number n", "about": "These values are gathered from the members' own records, and the series may have further members that aren't given here. A pair of members is compared in the methods that have both. The methods disagree on it if two put it in opposite orders, each by more than any stated margin, and it's otherwise too close to tell if one is within that margin. Signs are counted likewise. A percentage is null where the mean size is within the margin. Agreement between methods doesn't show that they're right.", "quantities": [{"quantity": "the polar phase's static permittivity normal to the film", "methods_and_checks": ["DFT, for one domain at 0 K, from structures that the learned potential PET-MAD proposed. Each functional has its own relaxations. Against measurements, the static permittivity of stress-free cells in r²SCAN+rVV10 had errors of −31 to +145% (8 values) in HfO2 and its alloys and −11 to +27% (6 values) in ZrO2 and its alloys."], "members": [{"member": "n = 0 (Hf16Zr16O64)", "r²SCAN+rVV10": 23.0, "r²SCAN": 23.7, "PBEsol": 24.3, "LDA": 22.8}, {"member": "n = 2 (Hf15Zr15Ge2O64)", "r²SCAN+rVV10": 25.0, "r²SCAN": 26.4, "PBEsol": 26.1, "LDA": 24.1}], "agreement": {"margin": 0.2, "all methods": {"on_each_member's_sign": {"agree": 2, "disagree": 0}, "on_each_pair's_order": {"agree": 1, "disagree": 0}}, "r²SCAN against r²SCAN+rVV10": {"on_each_member's_sign": {"agree": 2, "disagree": 0}, "on_each_pair's_order": {"agree": 1, "disagree": 0}, "mean_difference": 1.05, "mean_absolute_difference_as_percent_of_the_mean_size": 4.4, "mean_absolute_difference_in_changes_between_members_as_percent_of_their_mean_size": 35.0}, "PBEsol against r²SCAN+rVV10": {"on_each_member's_sign": {"agree": 2, "disagree": 0}, "on_each_pair's_order": {"agree": 1, "disagree": 0}, "mean_difference": 1.2, "mean_absolute_difference_as_percent_of_the_mean_size": 5.0, "mean_absolute_difference_in_changes_between_members_as_percent_of_their_mean_size": 10.0}, "LDA against r²SCAN+rVV10": {"on_each_member's_sign": {"agree": 2, "disagree": 0}, "on_each_pair's_order": {"agree": 1, "disagree": 0}, "mean_difference": -0.55, "mean_absolute_difference_as_percent_of_the_mean_size": 2.3, "mean_absolute_difference_in_changes_between_members_as_percent_of_their_mean_size": 35.0}}}, {"quantity": "the polar phase's e33, in C/m²", "methods_and_checks": ["DFT, for one domain at 0 K, from structures that the learned potential PET-MAD proposed. Each functional has its own relaxations. Signs are for an axis along the polarisation, as counted from the fluorite structure. This quantity wasn't checked against measurements in HfO2 or ZrO2."], "members": [{"member": "n = 0 (Hf16Zr16O64)", "r²SCAN+rVV10": -1.51, "r²SCAN": -1.37, "PBEsol": -1.44, "LDA": -1.61}, {"member": "n = 2 (Hf15Zr15Ge2O64)", "r²SCAN+rVV10": -1.85, "r²SCAN": -1.83, "PBEsol": -1.74, "LDA": -1.84}], "agreement": {"margin": 0.015, "all methods": {"on_each_member's_sign": {"agree": 2, "disagree": 0}, "on_each_pair's_order": {"agree": 1, "disagree": 0}}, "r²SCAN against r²SCAN+rVV10": {"on_each_member's_sign": {"agree": 2, "disagree": 0}, "on_each_pair's_order": {"agree": 1, "disagree": 0}, "mean_difference": 0.08, "mean_absolute_difference_as_percent_of_the_mean_size": 4.8, "mean_absolute_difference_in_changes_between_members_as_percent_of_their_mean_size": 35.3}, "PBEsol against r²SCAN+rVV10": {"on_each_member's_sign": {"agree": 2, "disagree": 0}, "on_each_pair's_order": {"agree": 1, "disagree": 0}, "mean_difference": 0.09, "mean_absolute_difference_as_percent_of_the_mean_size": 5.4, "mean_absolute_difference_in_changes_between_members_as_percent_of_their_mean_size": 11.8}, "LDA against r²SCAN+rVV10": {"on_each_member's_sign": {"agree": 2, "disagree": 0}, "on_each_pair's_order": {"agree": 1, "disagree": 0}, "mean_difference": -0.045, "mean_absolute_difference_as_percent_of_the_mean_size": 3.3, "mean_absolute_difference_in_changes_between_members_as_percent_of_their_mean_size": 32.4}}}, {"quantity": "the polar phase's d33 with its plane clamped, in pm/V", "methods_and_checks": ["DFT, for one domain at 0 K, from structures that the learned potential PET-MAD proposed. Each functional has its own relaxations. Signs are for an axis along the polarisation, as counted from the fluorite structure. This quantity wasn't checked against measurements in HfO2 or ZrO2."], "members": [{"member": "n = 0 (Hf16Zr16O64)", "r²SCAN+rVV10": -2.18, "r²SCAN": -2.38, "PBEsol": -2.06, "LDA": -1.77}, {"member": "n = 2 (Hf15Zr15Ge2O64)", "r²SCAN+rVV10": -3.91, "r²SCAN": -5.11, "PBEsol": -3.64, "LDA": -2.44}], "agreement": {"margin": 0.05, "all methods": {"on_each_member's_sign": {"agree": 2, "disagree": 0}, "on_each_pair's_order": {"agree": 1, "disagree": 0}}, "r²SCAN against r²SCAN+rVV10": {"on_each_member's_sign": {"agree": 2, "disagree": 0}, "on_each_pair's_order": {"agree": 1, "disagree": 0}, "mean_difference": -0.7, "mean_absolute_difference_as_percent_of_the_mean_size": 23.0, "mean_absolute_difference_in_changes_between_members_as_percent_of_their_mean_size": 57.8}, "PBEsol against r²SCAN+rVV10": {"on_each_member's_sign": {"agree": 2, "disagree": 0}, "on_each_pair's_order": {"agree": 1, "disagree": 0}, "mean_difference": 0.195, "mean_absolute_difference_as_percent_of_the_mean_size": 6.4, "mean_absolute_difference_in_changes_between_members_as_percent_of_their_mean_size": 8.7}, "LDA against r²SCAN+rVV10": {"on_each_member's_sign": {"agree": 2, "disagree": 0}, "on_each_pair's_order": {"agree": 1, "disagree": 0}, "mean_difference": 0.94, "mean_absolute_difference_as_percent_of_the_mean_size": 30.9, "mean_absolute_difference_in_changes_between_members_as_percent_of_their_mean_size": 61.3}}}, {"quantity": "the tetragonal phase's static permittivity normal to the film, with its fourfold axis at about 55° to the film's normal", "methods_and_checks": ["DFT, for one domain at 0 K, from structures that the learned potential PET-MAD proposed. Each functional has its own relaxations. Against measurements, the static permittivity of stress-free cells in r²SCAN+rVV10 had errors of −31 to +145% (8 values) in HfO2 and its alloys and −11 to +27% (6 values) in ZrO2 and its alloys."], "members": [{"member": "n = 0 (Hf16Zr16O64)", "r²SCAN+rVV10": 66.4, "r²SCAN": 85.7, "PBEsol": 68.5, "LDA": 48.3}, {"member": "n = 2 (Hf15Zr15Ge2O64)", "note": "In r²SCAN the tetragonal cell has distorted with the cell's own period, and only 60% of the Hf and Zr that could have eight bonds keep them. That can halve its permittivity. The other methods are in a less distorted form.", "r²SCAN+rVV10": 49.3, "r²SCAN": 42.8, "PBEsol": 46.7, "LDA": 38.2}], "agreement": {"margin": 0.5, "all methods": {"on_each_member's_sign": {"agree": 2, "disagree": 0}, "on_each_pair's_order": {"agree": 1, "disagree": 0}}, "r²SCAN against r²SCAN+rVV10": {"on_each_member's_sign": {"agree": 2, "disagree": 0}, "on_each_pair's_order": {"agree": 1, "disagree": 0}, "mean_difference": 6.4, "mean_absolute_difference_as_percent_of_the_mean_size": 22.3, "mean_absolute_difference_in_changes_between_members_as_percent_of_their_mean_size": 150.9}, "PBEsol against r²SCAN+rVV10": {"on_each_member's_sign": {"agree": 2, "disagree": 0}, "on_each_pair's_order": {"agree": 1, "disagree": 0}, "mean_difference": -0.25, "mean_absolute_difference_as_percent_of_the_mean_size": 4.1, "mean_absolute_difference_in_changes_between_members_as_percent_of_their_mean_size": 27.5}, "LDA against r²SCAN+rVV10": {"on_each_member's_sign": {"agree": 2, "disagree": 0}, "on_each_pair's_order": {"agree": 1, "disagree": 0}, "mean_difference": -14.6, "mean_absolute_difference_as_percent_of_the_mean_size": 25.2, "mean_absolute_difference_in_changes_between_members_as_percent_of_their_mean_size": 40.9}}}, {"quantity": "the monoclinic phase's static permittivity normal to the film, with its long axis (when stress-free) at about 55° to the film's normal, its twofold axis at about 55° to the film's normal and the normal within its acute angle", "methods_and_checks": ["DFT, for one domain at 0 K, from structures that the learned potential PET-MAD proposed. Each functional has its own relaxations. Against measurements, the static permittivity of stress-free cells in r²SCAN+rVV10 had errors of −31 to +145% (8 values) in HfO2 and its alloys and −11 to +27% (6 values) in ZrO2 and its alloys."], "members": [{"member": "n = 0 (Hf16Zr16O64)", "note": "In every method the monoclinic cell lies 27 to 32% of the way from the pure phase to the tetragonal phase, so its permittivity can be far from an undistorted one's.", "r²SCAN+rVV10": 21.6, "r²SCAN": 22.0, "PBEsol": 22.1, "LDA": 21.0}, {"member": "n = 2 (Hf15Zr15Ge2O64)", "note": "In every method the monoclinic cell lies 26 to 29% of the way from the pure phase to the polar phase, so its permittivity can be far from an undistorted one's.", "r²SCAN+rVV10": 22.7, "r²SCAN": 23.9, "PBEsol": 22.8, "LDA": 21.5}], "agreement": {"margin": 0.2, "all methods": {"on_each_member's_sign": {"agree": 2, "disagree": 0}, "on_each_pair's_order": {"agree": 1, "disagree": 0}}, "r²SCAN against r²SCAN+rVV10": {"on_each_member's_sign": {"agree": 2, "disagree": 0}, "on_each_pair's_order": {"agree": 1, "disagree": 0}, "mean_difference": 0.8, "mean_absolute_difference_as_percent_of_the_mean_size": 3.6, "mean_absolute_difference_in_changes_between_members_as_percent_of_their_mean_size": 72.7}, "PBEsol against r²SCAN+rVV10": {"on_each_member's_sign": {"agree": 2, "disagree": 0}, "on_each_pair's_order": {"agree": 1, "disagree": 0}, "mean_difference": 0.3, "mean_absolute_difference_as_percent_of_the_mean_size": 1.4, "mean_absolute_difference_in_changes_between_members_as_percent_of_their_mean_size": 36.4}, "LDA against r²SCAN+rVV10": {"on_each_member's_sign": {"agree": 2, "disagree": 0}, "on_each_pair's_order": {"agree": 1, "disagree": 0}, "mean_difference": -0.9, "mean_absolute_difference_as_percent_of_the_mean_size": 4.1, "mean_absolute_difference_in_changes_between_members_as_percent_of_their_mean_size": 54.5}}}]}